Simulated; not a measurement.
{"formula": "Pd6BiSe", "space_group": "R-3m", "property": "optical response and colour of a metal", "method": {"name": "r²SCAN", "program": "dft", "known_error": "In our tests on 21 metals, its reflectance near 633 nm missed the measured one by 4 percentage points in the median, but by 19 to 28 in copper, TiN and AuAl₂, and in an earlier test by 38 in VN."}, "notes": ["The spectrum is that of independent particles, without local fields or spin–orbit coupling. The free electrons' damping isn't calculated, but taken as 0.1 eV. The transitions between bands are smeared by 0.1 eV, and their lifetimes, which would smooth peaks and dips, are left out.", "A reflectance is a flat surface's at normal incidence, and the colour is that of its mirror reflection in daylight. They and ε are means over polarisations. The film is free-standing and has that mean ε, and the sunlight is AM1.5G. The sphere is far smaller than the wavelength, and a value for a range is a mean over photon energy.", "The lowest plasmon is taken as the first energy at which ε₁ rises through zero with an ε₂ under 2, or under 5 if that zero is sharp."], "values": {"unscreened_plasma_energy_of_free_electrons_eV": 4.27, "least_unscreened_plasma_energy_over_polarisations_eV": 3.93, "polarisation_of_plasmon_and_onset": "across c", "lowest_plasmon_eV": null, "interband_onset_eV": null, "reflectance_percent": {"450 nm": 50, "550 nm": 55, "633 nm": 54, "650 nm": 53}, "permittivity_at_633_nm": {"ε1": 0.32, "ε2": 20}, "interband_ε2": {"0.5 eV": 77, "0.75 eV": 48, "1 eV": 40, "1.25 eV": 25, "1.5 eV": 20, "2 eV": 20, "3 eV": 15, "5 eV": 6.0}, "colour_CIELAB": {"L*": 78, "a*": 0, "b*": 3, "C*": 3}, "sunlight_absorbed_by_an_opaque_piece_percent": 40, "daylight_through_a_10_nm_film_percent": 24, "width_of_hyperbolic_range_eV": 0.0, "absorption_of_a_small_sphere_in_water_um2_per_um3": {"400 to 700 nm": 16, "700 to 1350 nm": 5.8}, "mean_interband_ε2_from_800_to_2500_nm": 39}, "structure": {"cell": {"a": 4.562, "c": 22.044}, "sites": [["Pd", "6c", 0, 0, 0.1325], ["Pd", "6c", 0, 0, 0.2565], ["Pd", "6c", 0, 0, 0.3838], ["Bi", "3a", 0, 0, 0], ["Se", "3b", 0, 0, 0.5]], "relaxed_in": "r²SCAN", "starting_structure": "a calculated one from the Alexandria database"}, "ground_state": {"method": "r²SCAN", "program": "dft", "energy_above_hull_meV_per_atom": 94, "magnetic_order": "none"}, "notes_on_the_results": {"notes": ["The free electrons' plasma energy is 4.27 eV (4.4 across c and 3.9 along c). The plasmon is given for light polarised across c, where the crystal conducts best. That polarisation's ε₁ first rises through zero at 1.77 eV, but with an ε₂ of 18 that is too damped to count as a plasmon. That polarisation has no plasmon up to 24 eV.", "For light polarised across c, the ε₂ of the transitions between bands is already over 1 at 0.3 eV, the lowest energy that is looked at, so no onset is given.", "At 633 nm, depending on the polarisation, it reflects 54% across c and 52% along c, a contrast of 2 points.", "The absorption of a small sphere of it in water has no strong, clear peak between 0.5 and 5 eV, but rises to 72 μm² per μm³ by 5 eV. The sphere's plasmon needs ε₁ near −3.5 and a small ε₂.", "From 5.60 eV to 6.49 eV, ε₁ is negative for one polarisation and positive for another, and that is the widest of several such stretches. But to count as hyperbolic it has to be larger in size than ε₂ in both, and no such range is 0.05 eV wide. Within that stretch it comes nearest at 6.36 eV, where ε is 0.33 + 5.8i across c and −1.2 + 5.6i along c."]}, "run_times": {"this_property": ["r²SCAN single point with independent-particle optics (8 atoms, 500 k-points, 141 bands, k·p interpolation between the k-points): 2.0 min on 4 vCPUs (Intel Xeon)."]}}